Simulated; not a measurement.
{"material": "amorphous Ta₆₃Ti₃₇ oxide", "family": "optical oxide films and glasses", "design": {"base": "Ta", "second": "Ti", "second_percent": 37, "third": null, "third_percent": 0, "fourth": null, "fourth_percent": 0}, "nominal_atomic_percent": {"O": 69.83, "Ta": 19.0, "Ti": 11.16}, "method": "The learned potential PET-MAD-S 1.6 cooled 6 melts of about 98 atoms (starting temperature 3900 to 4400 K) at 86 to 96 K/ps, with its pressure corrected to DFT's, to 45% of their starting temperature, and then to 300 K in a few ps. r²SCAN+rVV10 then relaxed each glass's atoms and volume at 0 K. Springs kept the hot anions from pairing. So fast a quench leaves more disorder than a real glass has, and the composition may really crystallise or unmix. VASP then calculated the cells in r²SCAN+rVV10 at one k-point, without spin. A cell counts as relaxed if no force is over 0.15 eV/Å. A learned potential proposes how the ions follow a strain or a field, and directions in which it slides are pinned. That can leave one cell's modulus a fifth too high. The moduli are Voigt's averages, an upper bound. Neighbours are counted within 1.32 times the cation's usual distance to its three nearest anions, and their means are over the cations. The mean bond length averages each kind of bond's median. The formation energy is from the elements' crystals and molecules, whose runs had their own cutoff and k-meshes, with no correction. The electrons' responses are plain r²SCAN's. The spectrum is of independent electrons on a finer mesh, with the empty bands raised by HSE06's shift. Tauc's line is fitted where α is 30,000 to 200,000 per cm, and no gap is given where it ends well below the cells' lowest transitions. The index is at 633 nm, from ε∞ in a finite field, with that spectrum's dispersion.", "check_against_measurements": {"summary": "Against measurements on dense films and bulk glasses of oxides and oxynitrides, this method's mean error, and its root-mean-square error in a change, were: density 1% low and 5% (45 cases); Young's modulus 18% low and 21% (29 cases); index 1% high and 3% (34 cases); dielectric constant κ 3% low and 37% (76 cases); Tauc gap 13% low and 23% (31 cases, and 1 with no value). Over amorphous materials of all sorts, they were 1% high and 2% for 50 bond lengths, and 1% high and 13% for 53 coordination numbers. No formation energy or thermal conductivity was compared.", "properties": {"density": {"bar": "met", "least_change_taken_as_resolved": "12%"}, "Young's modulus": {"bar": "missed, with an error in a change of 21% (23% among films), against a bar of 11% and 64% for predicting no change", "least_change_taken_as_resolved": "26%"}, "refractive index": {"bar": "missed, with an error in a change of 4.1% among films, against a bar of 3.5% and 19% for predicting no change", "least_change_taken_as_resolved": "7%"}, "dielectric constant κ": {"bar": "missed, with an error in a change of 37% (45% among films), against a bar of 15% and 90% for predicting no change", "least_change_taken_as_resolved": "57%"}, "Tauc gap": {"bar": "missed, with an error in a change of 23%, against a bar of 9% and 39% for predicting no change", "least_change_taken_as_resolved": "26%"}, "mean bond length": {"bar": "missed, with an error in a change of 2.7% among films, against a bar of 2% and 22% for predicting no change", "least_change_taken_as_resolved": "4%"}, "mean coordination number": {"bar": "missed, with an error in a change of 13% (15% among films), against a bar of 10% and 69% for predicting no change", "least_change_taken_as_resolved": "17%"}}}, "density_g_per_cm3": {"mean": 6.44, "standard_error": 0.094, "cells": 6}, "youngs_modulus_gpa": {"mean": 95.328, "standard_error": 7.454, "cells": 6}, "refractive_index": {"mean": 2.214, "standard_error": 0.03, "cells": 4}, "static_dielectric_constant": {"mean": 21.751, "standard_error": 1.401, "cells": 4}, "tauc_gap_ev": {"mean": 4.217, "standard_error": 0.053, "cells": 4}, "mean_coordination": {"mean": 5.539, "standard_error": 0.055, "cells": 6}, "mean_bond_length_angstrom": {"mean": 1.939, "standard_error": 0.005, "cells": 6}, "formation_energy_ev_per_atom": {"mean": -3.109, "standard_error": 0.006, "cells": 6}, "reuss_lower_bound_on_youngs_modulus_gpa": 82.045, "neighbours": {"O": {"Ta": {"number": 1.551, "median_distance_angstrom": 1.954}, "Ti": {"number": 0.842, "median_distance_angstrom": 1.911}}, "Ta": {"O": {"number": 5.705, "median_distance_angstrom": 1.954}}, "Ti": {"O": {"number": 5.258, "median_distance_angstrom": 1.911}}}, "spectrum": {"note": "Near and below the gap it includes the defect states that so fast a quench leaves.", "photon_energy_ev": [3.2, 3.7, 4.2, 4.7, 5.2, 5.7, 6.2, 6.7, 7.2], "epsilon_2": [0.0, 0.0, 0.039, 0.699, 2.74, 4.684, 5.714, 5.869, 5.658]}, "notes_on_the_results": {"remarks": ["HSE06's highest filled and lowest empty levels at Γ, which may be a defect's, lie 4.07, 4.11, 4.31, 4.45 eV apart in the cells. It puts the six levels on each side of the gap 1.16 eV further apart, on average, than r²SCAN does.", "Tauc's line is fitted to the cells' mean r²SCAN spectrum of independent electrons, raised by that much, where α is 30,000 to 200,000 cm⁻¹. α first reaches 10,000 cm⁻¹ at 4.35 eV and 100,000 cm⁻¹ at 4.85 eV.", "The cells' own indices are 2.236, 2.170, 2.288, 2.161, and those cells' mean density is 6.517 g/cm³."]}, "run_times": ["melt and quench on the learned potential PET-MAD-S 1.6 (with VASP's single points, to correct its pressure), 5 runs (96 to 103 atoms): 6,305 to 7,083 s each on 4 vCPUs (Intel Xeon).", "r²SCAN+rVV10 relaxation in VASP, 6 runs (96 to 103 atoms): 737 to 2,125 s each on 16 vCPUs (AMD EPYC).", "r²SCAN response to a field in VASP, 4 runs (96 to 103 atoms): 1,374 to 3,543 s each on 16 vCPUs (AMD EPYC, Intel Xeon).", "r²SCAN+rVV10 force constants in VASP, 4 runs (96 to 103 atoms): 608 to 1,209 s each on 16 vCPUs (AMD EPYC).", "r²SCAN+rVV10 elastic constants in VASP, 6 runs (96 to 103 atoms): 835 to 1,328 s each on 16 vCPUs (AMD EPYC, Intel Xeon).", "HSE06 levels in VASP, 4 runs (96 to 103 atoms): 181 to 357 s each on 16 vCPUs (AMD EPYC).", "r²SCAN optical spectrum in VASP, 4 runs (96 to 103 atoms): 520 to 1,040 s each on 16 vCPUs (AMD EPYC).", "r²SCAN response to a field in VASP (again, by damped steps, as the Born charges had missed their sum rule) (103 atoms): 3,662 s on 16 vCPUs (AMD EPYC).", "melt and quench on the learned potential PET-MAD-S 1.6 (96 atoms): 4,000 s on 4 vCPUs (Intel Xeon)."]}